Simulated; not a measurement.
{"formula": "LiBH4·H2O", "space_group": "P2_1/c", "property": "spin–orbit splittings at the band edges", "method": {"name": "r²SCAN with spin–orbit coupling", "program": "dft", "known_error": "In our tests on 11 semiconductors with no atom heavier than tellurium, r²SCAN's split-off energies were typically 5% under the measured ones (in Carrier and Wei, arXiv:cond-mat/0403409), while its gaps are usually too narrow, and its spin splittings have had only one test against measurement (Sakano et al., arXiv:1205.3005)."}, "notes": ["The bands, and so the gap, were made self-consistent with spin–orbit coupling, with no atom moved.", "The crystal has an inversion, which with time reversal keeps every level twofold, so no band's spins are split.", "Coordinates of k are in the reciprocal axes of the conventional cell.", "The remaining notes are on the crystal's structure and ground state.", "The gap in r²SCAN+rVV10 is typically 20 to 30% too narrow, by our tests."], "values": {"r²SCAN_gap_without_the_coupling_eV": 7.12, "r²SCAN_gap_with_the_coupling_eV": 7.12, "valence_top_at": "near k = (0.44, 0.29, 0.1)", "conduction_bottom_at": "Γ", "valence_spin_splitting_meV": 0, "valence_spin_splitting_coefficient_α_eV_Å": 0, "conduction_spin_splitting_meV": 0, "conduction_spin_splitting_coefficient_α_eV_Å": 0}, "structure": {"cell": {"a": 5.96, "b": 6.056, "c": 9.744, "beta": 115.17}, "sites": [["Li", "4e", 0.0025, 0.0701, 0.3623], ["H", "4e", 0.0072, 0.0991, 0.8111], ["H", "4e", 0.2062, 0.2043, 0.1053], ["H", "4e", 0.2689, 0.5805, 0.6267], ["H", "4e", 0.2954, 0.7137, 0.2926], ["H", "4e", 0.3152, 0.0365, 0.3298], ["H", "4e", 0.3774, 0.0979, 0.6239], ["B", "4e", 0.2185, 0.6071, 0.7345], ["O", "4e", 0.2028, 0.139, 0.5804]], "relaxed_in": "r²SCAN+rVV10", "starting_structure": "a calculated one from the Materials Cloud three-dimensional crystals database, as copied in the data set Massive Atomic Diversity"}, "ground_state": {"method": "r²SCAN+rVV10", "program": "dft", "energy_above_hull_meV_per_atom": 86, "magnetic_order": "none"}, "notes_on_the_results": {"notes": ["Without the coupling, neither edge is a threefold level that lies clear of the other bands, so no split-off energy is given."]}, "run_times": {"this_property": ["r²SCAN single point (36 atoms, 36 k-points): 13 s on 4 vCPUs (AMD EPYC).", "r²SCAN single point (36 atoms, 120 k-points): 10 s on 16 vCPUs (AMD EPYC).", "r²SCAN single point with band energies, 2 runs (36 atoms, 36 k-points): 7 s (bands at 20 k-points) and 21 s (bands at 92 k-points) on 16 vCPUs (AMD EPYC).", "r²SCAN+SOC single point with band energies (36 atoms, 36 k-points, with a search for the band edges over many further k-points): 11 s on 16 vCPUs (AMD EPYC).", "Together these used 14 vCPU-minutes."]}}